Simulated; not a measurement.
{"formula": "Ca2V3O8", "space_group": "C2/m", "property": "refractive index and optical absorption", "method": {"name": "r²SCAN+U by independent particles, moved to HSE06's gap, without excitons, local fields, phonons or spin–orbit coupling", "program": "dft", "known_error": "We have no test on magnets, and in our tests on 54 other crystals with direct gaps over 1.2 eV, it missed the refractive index measured below the gap by 3% on average."}, "notes": ["HSE06 can hold up moments and open a false gap in a compound that is really a metal, as many with one d electron or a mixed valence are.", "The onsets share the error of HSE06's gap. In our tests on seven magnetic oxides of Ti or V, HSE06's gap was 0.9 to 2.2 eV wider than the measured one.", "Coordinates of k are in the reciprocal axes of the conventional cell.", "The remaining notes are on the crystal's structure and ground state.", "r²SCAN+U can choose the wrong magnetic order, or give one to a crystal that really has none.", "A U can give moments to a compound with one d electron that really has none, as it does the metal SrVO₃, and VO₂, whose ions really pair."], "caution": "Some of these results are doubtful; see the notes after them.", "values": {"refractive_index_at_long_wavelengths": 2.13, "electronic_permittivity": 4.52, "refractive_index_at_589_nm": 2.22, "refractive_index_at_589_nm_by_polarisation": {"at 4° from a": 2.01, "along b": 2.22, "nearly perpendicular to the ab plane": 2.42}, "birefringence_at_long_wavelengths": 0.335, "birefringence_at_589_nm": 0.413, "abbe_number": null, "onset_of_direct_absorption_at_1_per_μm_eV": 2.78, "onset_above_band_gap_eV": 0.33, "onset_of_direct_absorption_at_10_per_μm_eV": 3.1, "direct_absorption_at_589_nm_per_μm": 0, "efficiency_of_an_ideal_solar_cell_0.5_μm_thick_by_direct_absorption_percent": 6.6}, "structure": {"cell": {"a": 11.137, "b": 6.19, "c": 4.872, "beta": 111.26}, "sites": [["Ca", "4i", 0.2758, 0, 0.8403], ["V", "2a", 0, 0, 0], ["V", "4h", 0, 0.2707, 0.5], ["O", "4i", 0.0996, 0, 0.3934], ["O", "4i", 0.3975, 0, 0.5454], ["O", "8j", 0.1039, 0.2183, 0.8867]], "relaxed_in": "r²SCAN+U (U = 1 eV on V)", "starting_structure": "a calculated one from the Materials Project"}, "ground_state": {"method": "r²SCAN+U", "program": "dft", "energy_above_hull_meV_per_atom": 23, "magnetic_order": "ferromagnetic", "kind_of_order_is_decided_in_this_method": false}, "notes_on_the_results": {"notes": ["Every transition is moved up by 1.50 eV, which makes the least direct gap 2.70 eV, as in HSE06. The band gap in HSE06 is 2.45 eV, and without phonons nothing is absorbed between the two.", "The transition across r²SCAN+U's least direct gap, at the zone-boundary point k = (0, 0, 0.5), is forbidden or nearly so: its Kane energy 2|p|²/m is under 0.01 eV. The first transition at that point whose mean Kane energy is 1 eV or more lies 2.03 eV higher.", "Some polarisation reaches 1 per μm at 2.73 eV, and at 3.08 eV all of them do, a spread of 0.35 eV.", "Up to 10 eV, the mean ε₂, smoothed, has peaks of 2.1 at 3.2 eV, 4.4 at 6.0 eV and 7.4 at 8.1 eV.", "The mean index rises by 0.1080 from 656 to 486 nm, for an Abbe number of 11.3, which doesn't count, since the crystal absorbs at or near those wavelengths.", "Sunlight (AM1.5G) offers 6.8 mA/cm² above the band gap of 2.45 eV, of which a film 500 nm thick on a mirror, with no reflection at its front, absorbs 3.4. With only the radiative loss of a perfect absorber with that gap, a film's efficiency would be 6.6%. That is as uncertain as the absorption near the edge.", "The shift exceeds the gap that it corrects, so the strength of the absorption near the edge is uncertain. Where that absorption is strong, the index is uncertain too, even at long wavelengths. In a magnet one shift for all transitions is crude, and those within an ion's own shell, which colour many such crystals, are missing.", "The remaining notes are on the crystal's structure and ground state.", "The magnetic order is undecided, since the lowest states are too close to rank with confidence.", "The gap depends on the order: in r²SCAN+U and on the same k-points, another state, with opposed spins and no net moment, has a gap that is 0.08 eV wider."]}, "run_times": {"this_property": ["HSE06 single point with band energies (13 atoms, 48 k-points, bands at 4 k-points, spin-polarised): 87 s on 16 vCPUs (AMD EPYC).", "r²SCAN+U single point with independent-particle optics, 2 runs (13 atoms, 256 k-points, spin-polarised): 32 s (1 k-point for the optics, 42 empty bands) and 6.0 min (61 empty bands) on 16 vCPUs (Intel Xeon).", "Together these used 2.1 vCPU-hours."]}}